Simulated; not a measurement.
{"formula": "ZnHfN2", "space_group": "P3m1", "property": "quasiparticle band gap", "method": {"name": "G₀W₀ from r²SCAN with the DFT code's correction for the incomplete basis and the self-energy's off-diagonal terms, without phonons or spin–orbit coupling, but for the values that name the coupling", "program": "The DFT code, with the basis correction and the off-diagonal terms from", "known_error": "In our tests on 8 compounds of Zn, G₀W₀ from r²SCAN with the basis correction and the self-energy's diagonal alone missed 4 measured band gaps by 0.3 eV on average (by 11% in the median) and by 0.6 at worst, and was too wide in 3 and too narrow in 1. It lay from 0.13 eV below to 1.20 eV above the 4 measured optical gaps, which excitons can lower, and differed from them by 18% in the median. Spin–orbit coupling was included in those tests. This record also has the off-diagonal terms, which usually narrow the gaps of Zn's oxides. With them and with spin–orbit coupling, in 3 compounds of Zn, G₀W₀ from r²SCAN missed 3 measured band gaps by 0.2 eV on average (by 9% in the median) and by 0.3 at worst, and was too wide in 2 and too narrow in 1."}, "notes": ["For the gap with spin–orbit coupling, each band edge is moved as the coupling moves it in r²SCAN.", "Coordinates of k are in the reciprocal axes of the conventional cell."], "caution": "The crystal's structure or ground state is in some doubt; see the notes after the results.", "values": {"band_gap_eV": 3.42, "gap_type": "indirect", "valence_top_at": "Γ", "conduction_bottom_at": "near k = (0, 0.36, 0.38)", "least_direct_gap_eV": 3.76, "least_direct_gap_at": "Γ", "numerical_error_eV": 0.25, "quasiparticle_weight_at_valence_top": 0.77, "quasiparticle_weight_at_conduction_bottom": 0.81, "gap_between_the_same_states_in_r²SCAN_eV": 2.64, "gap_between_the_same_states_with_bare_exchange_eV": 10.4, "band_gap_with_spin_orbit_eV": 3.37, "least_direct_gap_with_spin_orbit_eV": 3.72}, "structure": {"cell": {"a": 3.246, "c": 5.281}, "sites": [["Zn", "1a", 0, 0, 0], ["Hf", "1b", "1/3", "2/3", 0.4493], ["N", "1a", 0, 0, 0.6345], ["N", "1c", "2/3", "1/3", 0.1946]], "relaxed_in": "r²SCAN", "starting_structure": "a calculated one from the Materials Project"}, "ground_state": {"method": "r²SCAN", "program": "dft", "energy_above_hull_meV_per_atom": 0, "band_gap_eV": 2.64, "band_gap_with_spin_orbit_eV": 2.6, "magnetic_order": "none"}, "notes_on_the_results": {"notes": ["On 144 k-points, with the screening and the empty bands cut off at 100 eV, G₀W₀'s gap is an unconverged 3.15 eV between the two states that form the edges with the basis correction, but before the bands mix. Extrapolating the mesh, from 72 and 144 points, changes that by 0.00 eV. The DFT code's own correction for the incomplete basis, taken from two further runs on that finer mesh, one without it and one with it and with the program's own choice of bands and screening cutoff, changes it by +0.31 eV. The self-energy's off-diagonal terms, which let the bands mix, are from one more run on that mesh, and change the gap by −0.04 eV. An edge lies between the mesh's points, where the correction is interpolated. The numerical error is about ±0.25 eV, mostly from the basis. The basis's share of that error isn't measured for this crystal, but is taken as 40% of the correction, and at least 0.25 eV. That of the mixing isn't estimated, and is left out.", "Where r²SCAN mixes Zn's filled 3d levels into the valence top, the off-diagonal terms can undo part of that and raise the top, though no second code has checked by how much.", "The weights Z, the gaps between the same states and any remark on the bands' order are for the states before they mix.", "The compact d levels of Zn converge very slowly with the basis in GW, so where they form a band edge, the gap rests on the DFT code's correction for that basis, and may be off by a few tenths of an eV. Its accuracy isn't established for Zn, where the error may be larger.", "The quasiparticle equation is linearised, but for the off-diagonal terms' effect, which is the difference between its roots with and without them. The weights Z are from the runs without the basis correction.", "The DFT code gives the quasiparticle levels and their correction for the basis, and our own scripts extrapolate them in k-points and interpolate them onto a denser mesh of k-points.", "The remaining notes are on the crystal's structure and ground state.", "Learned potentials relaxed some other structures of this formula and put them higher, and DFT didn't calculate them, so one may still be lower."]}, "run_times": {"this_property": ["G₀W₀@r²SCAN quasiparticle energies with their ground state, 2 runs (4 atoms, 133 bands, 100 eV screening cutoff): 11 s (72 k-points) and 24 s (144 k-points) on 4 vCPUs (AMD EPYC).", "r²SCAN single point with band energies, 2 runs (4 atoms, 240 k-points): 5 s (bands at 2 k-points) and 6 s (bands at 25 k-points) on 4 vCPUs (AMD EPYC).", "G₀W₀@r²SCAN quasiparticle energies without the basis correction, with their ground state (4 atoms, 144 k-points, 133 bands, 100 eV screening cutoff): 75 s on 4 vCPUs (Intel Xeon).", "G₀W₀@r²SCAN quasiparticle energies with the basis correction, with their ground state (4 atoms, 144 k-points, 115 bands, 101 eV screening cutoff): 83 s on 4 vCPUs (Intel Xeon).", "G₀W₀@r²SCAN quasiparticle energies with the basis correction and off-diagonal terms, with their ground state (4 atoms, 144 k-points, 115 bands, 101 eV screening cutoff): 46 s on 4 vCPUs (Intel Xeon).", "r²SCAN+SOC single point with band energies (4 atoms, 240 k-points, with a search for the band edges over many further k-points): 13 s on 4 vCPUs (AMD EPYC).", "Together these used 18 vCPU-minutes."]}}